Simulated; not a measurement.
{"formula": "Cd(VO)2(PO4)2", "space_group": "Fdd2", "property": "barrier to an ion's migration", "of": {"ion": "Cd", "charge": 2, "mechanism": "vacancy", "path": "the easiest"}, "method": {"name": "HSE06 in a supercell, on paths from nudged elastic bands in the learned potential PET-OMat", "program": "The DFT code, with UPET 0.3.1 and ASE 3.30 for the paths", "known_error": "In our tests on 21 barriers of charged defects in insulators, nearly all of them vacancies, HSE06 missed the measured one by 0.16 eV on average and was too low in 17, where r²SCAN missed by 0.13 eV; the highest of those barriers is about 2.7 eV; none of those tests was on a magnet."}, "notes": ["The barrier is the least energy, above the lowest form of one isolated vacancy, at which the hops that were found join into an endless path. The energy to make the vacancy, its binding to other defects, and zero-point motion are left out.", "The potential's own figures and the size corrections come from structures that the learned potential PET-OMat relaxed and DFT didn't. The potential was trained on PBE, and has no notion of charge.", "Each energy has its own size correction, for the strain between the defect and its periodic copies, which the potential finds in a cell of 270 atoms. By a sum over point charges, the charge's interaction with its copies makes the barrier too high by about 2.2 eV divided by the static permittivity, which wasn't calculated.", "HSE06 samples the supercell's whole zone with one special k-point.", "The search follows a limited number of forms and hops, and can miss a lower path.", "Fixed settings of the search for hops, unless a run says otherwise: BFGS relaxes the defect's forms to 0.015 eV/Å or for 150 steps, whichever comes first. Each hop is first relaxed halfway along, in up to 5 of the roomiest ways past the atoms in between. Only hops that may bear on a barrier, and a few more, get a band, by one of those ways. Another way gets one only if its middle lies below that band's top, so a lower way can be missed. A band starts with 5 to 9 images between its ends, and has springs of 1 eV/Å² and the improved tangent. FIRE moves it to 0.3 eV/Å or for 25 steps, and then, with its top image climbing and looser limits for the others, to 0.04 eV/Å or for 80 steps. A band that passes a resting place is split there. A top image that hasn't settled is then moved on its own, by BFGS. A hop is given up if its ends relax to other places, if over 0.12 eV/Å is left on its top image, or if an atom jumps over 2.2 Å between images. In a larger cell BFGS relaxes each form and saddle to 0.01 eV/Å or for 110 steps, with a saddle kept from moving along its unstable mode, or along its band if none is found. It counts as lost there if its fastest atom's distance to one of its 4 nearest neighbours changes by over 0.3 Å. Any band still running 120 minutes into the search is stopped, and so is any relaxation at 180 minutes.", "Fixed settings of the denser bands in PET-OMat: up to 12 hops that still have no saddle, and may decide the easiest path or the barrier that was asked for, get such bands from two starts, and keep the lower. Those have 7 to 35 images between their ends, whatever number the run has set, and springs of 5 eV/Å². FIRE moves them whole for up to 250 steps, and only then do their top images climb, by BFGS. They are given up 220 minutes into the search, and in this potential the search's other two limits on time are 180 minutes longer than usual.", "Fixed settings of DFT's correction of a hop: it takes up to 10 quasi-Newton steps, which start from the potential's force constants and move no atom over 0.2 Å. They end once the next is predicted to change the energy by under 0.02 eV, or 0.06 after the last that is allowed, and that change is added. A saddle whose first forces reach 0.15 eV/Å (rms) is also tested by a step off it, if any step is left. HSE06 takes its own such steps after the semilocal functional's, from that one's geometry and force constants wherever it has settled the cell.", "The remaining notes are on the crystal's structure and ground state.", "r²SCAN+U can choose the wrong magnetic order, or give one to a crystal that really has none.", "A U can give moments to a compound with one d electron that really has none, as it does the metal SrVO₃, and VO₂, whose ions really pair."], "caution": "Some of these results are doubtful; see the notes after them.", "structure": {"cell": {"a": 11.474, "b": 15.952, "c": 7.174}, "sites": [["Cd", "8a", 0, 0, 0], ["V", "16b", 0.1114, 0.1186, 0.6067], ["P", "16b", 0.0003, 0.2082, 0.9947], ["O", "16b", -0.0005, 0.0824, 0.492], ["O", "16b", 0.012, 0.1496, 0.8272], ["O", "16b", 0.0139, 0.3472, 0.6673], ["O", "16b", 0.1065, 0.2331, 0.4731], ["O", "16b", 0.1098, 0.2646, 0.015]], "relaxed_in": "r²SCAN+U (U = 1 eV on V)", "starting_structure": "a measured one from the Crystallography Open Database"}, "values": {"barrier_eV": 2.87, "path_crosses_the_crystal": "in all three directions", "hops_calculated_in_DFT": [{"between": "two Cd sites", "length_Å": 5.23, "direction": "along ⟨111⟩", "saddle_above_the_lowest_form_eV": 2.87}], "neighbours_of_the_moving_ion": {"at_the_limiting_saddle": "2 O at 2.02 to 2.14 Å, 1 more O at 2.37 Å and 2 P at 2.47 to 2.67 Å", "nearest_other_atom_there": "O at 2.47 Å", "nearest_O_there_had_they_not_moved": "1.51 to 1.91 Å", "nearest_O_when_it_is_on_its_lattice_site": "6 at 2.31 to 2.69 Å"}, "size_correction_in_the_barrier_eV": -0.21, "by_the_learned_potential_alone": {"barrier_eV": 2.95, "energies_along_the_limiting_hop_without_size_correction_eV": [0.0, 0.22, 0.88, 1.75, 2.7, 3.16, 2.7, 1.83, 0.98, 0.24, 0.0], "limiting_hop_bows_by_Å": 0.4}}, "ground_state": {"method": "r²SCAN+U", "program": "dft", "energy_above_hull_meV_per_atom": 0, "magnetic_order": "ferromagnetic", "kind_of_order_is_decided_in_this_method": false}, "notes_on_the_results": {"notes": ["The supercell has 90 atoms and repeats every 9.8 Å, with the crystal's lattice held. The vacancy is made by removing Cd²⁺, against a uniform background charge, so no polaron goes with it. The lattice is r²SCAN+U's, and HSE06's own could give another barrier. The potential has no notion of charge, so its own energies may be those of another charge.", "For comparison, r²SCAN+U by the DFT code puts the limiting saddle 2.95 eV above the same form of the vacancy, with the same correction for the cell's size, where HSE06 has 2.87.", "The supercell's net moment is 12.0 μB with the vacancy at rest, and 12.0 at the saddle. Each was started from one pattern of spins, and other states of the spins or orbitals, which weren't searched, could shift the barrier.", "On the vacancy as r²SCAN+U had relaxed it, HSE06 found forces of 0.51 eV/Å (rms), and took 1 step, which moved atoms by up to 0.03 Å. On the saddle as r²SCAN+U had relaxed it, HSE06 found forces of 0.39 eV/Å (rms), and took 2 steps, which moved atoms by up to 0.04 Å.", "Of 4 candidate hops, the potential has a finished band for 2. The search dropped 1 of the 4 beforehand, for lying over about 5 eV halfway or for sliding to another resting place. With no correction for the cell's size, it has the limiting hop's top at 3.16 eV. The lowest hop that this calculation left to the potential is one of 7.17 Å along c, with its top at 4.18 eV. Those with no finished band include one of 7.29 Å, whose roughly relaxed middle lies at 4.46 eV.", "To the potential this lattice is squeezed, with a mean pressure of 5.5 GPa, which can shift its own values. PET-OMat learned the oxides and fluorides of V with a Hubbard U. PET-OMat takes no spins as input, and learned mostly from parallel ones.", "In the supercell the potential has 3.16 eV for the saddle that limits its own easiest path, and on the same structures, with no atom moved, a second potential, MACE-MPA-0, has 2.97 eV.", "The remaining notes are on the crystal's structure and ground state.", "The magnetic order is undecided, since the lowest states are too close to rank with confidence.", "The gap depends on the order: in r²SCAN+U and on the same k-points, another state, with opposed spins and no net moment, has a gap that is 0.06 eV wider."]}, "run_times": {"this_property": ["HSE06 single point, 8 runs (spin-polarised): from 62 s (30 atoms, 9 k-points) to 3.7 min (89 atoms, 1 k-point, charged cell) on 16 vCPUs (Intel Xeon), summing to 21 min.", "r²SCAN+U single point, 7 runs (spin-polarised): from 22 s (30 atoms, 9 k-points) to 1.9 min (89 atoms, 1 k-point, charged cell) on 4 vCPUs (Intel Xeon), summing to 11 min.", "The learned potential PET-OMat, relaxations and nudged elastic bands for a vacancy's hops, then single points of the smaller cell in MACE-MPA-0 (89 atoms, at least 2 paths, minima and saddles relaxed again with 269 atoms): 16 min on 16 vCPUs (AMD EPYC).", "The learned potential PET-OMat, finite-difference Hessian to precondition DFT's steps, 2 runs (89 atoms): 76 to 82 s each on 4 vCPUs (AMD EPYC).", "Together these used 11 vCPU-hours."]}}